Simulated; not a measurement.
{"formula": "TlSrFe2Br8", "space_group": "P1", "property": "electric field gradients and quadrupole couplings", "method": {"name": "r²SCAN+U+rVV10 (U = 2.5 eV on Fe)", "program": "dft", "known_error": "In our tests on 74 crystals, none a known magnet or with a U, 83 quadrupole couplings lay typically 10% from the measured ones, but small ones can be far off, and in four salts with nearly degenerate d orbitals Fe's Mössbauer splittings were mostly 1.6 to 3 times too large."}, "notes": ["The gradients are for atoms at rest. Vzz is the tensor's principal value of largest size. A coupling is the size of eQVzz/h, for the isotope's tabulated quadrupole moment Q (Stone, IAEA, INDC(NDS)-0833, 2021). A site's number counts its element's sites in the structure's order.", "Spin–orbit coupling is left out, which can move the gradients at and beside Tl. In our tests it moved some heavy elements' by next to nothing, and Bi's in Bi₂Se₃ by over half.", "We haven't compared a gradient at Tl with measurement, so the known error doesn't cover it.", "The gradients are those of the magnetic state, whose order, uneven filling of the orbitals or slight distortion can give a site a gradient or an asymmetry that the structure's symmetry forbids. Where it makes a site's atoms differ, the largest is given. An NQR line leaves out the hyperfine field of that order, which would split it.", "The remaining notes are on the crystal's structure and ground state.", "In our tests on five chlorides and bromides, the gap in r²SCAN with a U was up to 1.5 eV too narrow.", "r²SCAN+U+rVV10 can choose the wrong magnetic order, or give one to a crystal that really has none.", "With a U, an order of the d orbitals can distort a crystal far more than it really does."], "caution": "Some of these results are doubtful; see the notes after them.", "structure": {"cell": {"a": 6.625, "b": 6.789, "c": 10.042, "alpha": 89.93, "beta": 89.09, "gamma": 63.17}, "sites": [["Tl", "1a", 0, 0, 0], ["Sr", "1a", 0.8631, 0.1139, 0.4334], ["Fe", "1a", 0.1559, 0.4702, 0.7086], ["Fe", "1a", 0.596, 0.7385, 0.1705], ["Br", "1a", 0.1674, 0.806, 0.6551], ["Br", "1a", 0.1724, 0.439, 0.9384], ["Br", "1a", 0.2661, 0.0621, 0.2715], ["Br", "1a", 0.4624, 0.1555, 0.6149], ["Br", "1a", 0.5471, 0.8321, 0.9387], ["Br", "1a", 0.5905, 0.3821, 0.2071], ["Br", "1a", 0.8138, 0.4866, 0.6288], ["Br", "1a", 0.9416, 0.7091, 0.2766]], "relaxed_in": "r²SCAN+U+rVV10 (U = 2.5 eV on Fe)", "starting_structure": "a calculated one from the Alexandria database"}, "values": {"sites": {"Tl": {"Vzz_1e21_V_per_m2": 6.78, "asymmetry": 0.84}, "Sr": {"Vzz_1e21_V_per_m2": -2.64, "asymmetry": 0.82, "isotope": "87Sr", "quadrupole_coupling_size_MHz": 19.5, "highest_NQR_line_MHz": 3.06}, "Fe1": {"Vzz_1e21_V_per_m2": -2.94, "asymmetry": 0.43}, "Fe2": {"Vzz_1e21_V_per_m2": 17.8, "asymmetry": 0.17}, "Br1": {"Vzz_1e21_V_per_m2": 21.0, "asymmetry": 0.13, "Vzz_axis": "towards a neighbouring Fe", "isotope": "79Br", "quadrupole_coupling_size_MHz": 157, "highest_NQR_line_MHz": 78.6}, "Br2": {"Vzz_1e21_V_per_m2": 19.6, "asymmetry": 0.39, "Vzz_axis": "towards a neighbouring Fe", "isotope": "79Br", "quadrupole_coupling_size_MHz": 147, "highest_NQR_line_MHz": 75.1}, "Br3": {"Vzz_1e21_V_per_m2": 15.4, "asymmetry": 0.42, "Vzz_axis": "towards a neighbouring Fe", "isotope": "79Br", "quadrupole_coupling_size_MHz": 115, "highest_NQR_line_MHz": 59.1}, "Br4": {"Vzz_1e21_V_per_m2": 22.6, "asymmetry": 0.24, "Vzz_axis": "towards a neighbouring Fe", "isotope": "79Br", "quadrupole_coupling_size_MHz": 169, "highest_NQR_line_MHz": 85.1}, "Br5": {"Vzz_1e21_V_per_m2": 14.6, "asymmetry": 0.85, "Vzz_axis": "towards a neighbouring Fe", "isotope": "79Br", "quadrupole_coupling_size_MHz": 109, "highest_NQR_line_MHz": 60.6}, "Br6": {"Vzz_1e21_V_per_m2": 14.2, "asymmetry": 0.36, "Vzz_axis": "towards a neighbouring Fe", "isotope": "79Br", "quadrupole_coupling_size_MHz": 106, "highest_NQR_line_MHz": 54.0}, "Br7": {"Vzz_1e21_V_per_m2": 21.6, "asymmetry": 0.23, "Vzz_axis": "towards a neighbouring Fe", "isotope": "79Br", "quadrupole_coupling_size_MHz": 161, "highest_NQR_line_MHz": 81.2}, "Br8": {"Vzz_1e21_V_per_m2": 13.2, "asymmetry": 0.2, "Vzz_axis": "towards a neighbouring Fe", "isotope": "79Br", "quadrupole_coupling_size_MHz": 98.5, "highest_NQR_line_MHz": 49.6}}}, "ground_state": {"method": "r²SCAN+U+rVV10", "program": "dft", "energy_above_hull_meV_per_atom": 85, "magnetic_order": "ferrimagnetic"}, "notes_on_the_results": {"notes": ["By Löwdin's projections, Br1's p orbital along the axis of Vzz holds 1.71 electrons, and the two across it 1.87 each on average; Br4's p orbital along the axis of Vzz holds 1.71 electrons, and the two across it 1.88 each on average; Br7's p orbital along the axis of Vzz holds 1.71 electrons, and the two across it 1.87 each on average. These counts move charge from anions to cations, so they compare only between sites with like neighbours, and to about 0.03 electron. In our tests an imbalance of under 0.2 electron followed the gradient poorly.", "Where the asymmetry is near 1, Vzz's sign and axis say little.", "The remaining notes are on the crystal's structure and ground state.", "The crystal's relaxation moved far from the starting structure.", "The crystal's relaxation began in space group P-3 with 12 atoms in the primitive cell, and didn't keep that symmetry.", "The crystal's strongest bonds, judged by their lengths, formed layers before its relaxation, and now form a three-dimensional network.", "The electrons with a U may settle in several states, and this is the lowest that a search found in this cell."]}, "run_times": {"this_property": ["r²SCAN+U+rVV10 single point with electric field gradients (12 atoms, 108 k-points, spin-polarised): 2.1 min on 16 vCPUs (Intel Xeon).", "r²SCAN+U+rVV10 single point (12 atoms, 108 k-points, spin-polarised): 1.9 min on 16 vCPUs (Intel Xeon).", "Together these used 63 vCPU-minutes."]}}